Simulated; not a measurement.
{"formula": "Cd2TeSe", "space_group": "I-42d", "property": "Seebeck coefficient against doping and temperature", "of": {"carriers": "electrons"}, "method": {"name": "Boltzmann equation at a constant relaxation time, on r²SCAN's bands with spin–orbit coupling and without rVV10", "program": "The DFT code and BoltzTraP2 26.3.1", "known_error": "In our tests on 18 doped crystals with gaps under 1 eV in r²SCAN, it missed 76 measured coefficients by 24 μV/K in the median, and nine in ten by under 100."}, "notes": ["BoltzTraP2 interpolated the bands from 126 k-points that symmetry leaves distinct, and misses further points near the edges by about 1 meV.", "Each mass is that of one parabolic band with as many electrons and the same conductivity or Seebeck coefficient.", "The values without an axis are for grains of all orientations side by side.", "While one sign of carrier conducts, the coefficient depends on how the relaxation time changes with energy, and not on its length. The second set of values has scattering in proportion to the density of states, which in doped crystals missed measurements by more, nearly always falling short, and sometimes had the wrong sign.", "The highest power factor is sought among the dopings of 10¹⁷ to 10²¹ per cm³ that give the coefficient the carriers' own sign, and leave the Fermi level within 0.5 eV of the gap.", "Doping only moves the Fermi level in the static crystal's bands, which is crude at 10²¹ per cm³. Phonon drag and polarons are left out, and whether the crystal can be so doped or so heated isn't calculated.", "The remaining notes are on the crystal's structure and ground state.", "Without spin–orbit coupling, a narrow gap in r²SCAN+rVV10 of a compound of Sb, Te, Hg or Tl can be too wide as well as too narrow.", "With spin–orbit coupling a gap in r²SCAN+rVV10 is usually too narrow, so it needn't be nearer the real one than the gap without."], "caution": "Some of these results are doubtful; see the notes after them.", "values": {"net_doping_per_cm3": [1e+18, 1e+19, 1e+20, 1e+21], "seebeck_coefficient_microvolt_per_K": {"300 K": [-196, -64, null, null], "600 K": [-286, -120, null, null], "900 K": [-343, -166, null, null]}, "seebeck_coefficient_with_scattering_by_density_of_states_microvolt_per_K": {"300 K": [-145, -30, null, null], "600 K": [-225, -67, null, null], "900 K": [-277, -102, null, null]}, "seebeck_coefficient_by_axis_microvolt_per_K": {"a": {"300 K": [-196, -64, null, null], "600 K": [-286, -120, null, null], "900 K": [-343, -166, null, null]}, "c": {"300 K": [-196, -64, null, null], "600 K": [-285, -120, null, null], "900 K": [-342, -165, null, null]}}, "conductivity_over_relaxation_time_1e18_per_ohm_m_s": {"300 K": [0.28, 2.3, null, null], "600 K": [0.25, 2.2, null, null], "900 K": [0.23, 2.0, null, null]}, "conductivity_over_relaxation_time_by_axis_1e18_per_ohm_m_s": {"a": {"300 K": [0.28, 2.3, null, null], "600 K": [0.25, 2.2, null, null], "900 K": [0.23, 2.0, null, null]}, "c": {"300 K": [0.28, 2.4, null, null], "600 K": [0.25, 2.2, null, null], "900 K": [0.23, 2.1, null, null]}}, "undoped_seebeck_coefficient_microvolt_per_K": {"600 K": -574, "900 K": -381}, "undoped_seebeck_coefficient_with_scattering_by_density_of_states_microvolt_per_K": {"600 K": -752, "900 K": -495}, "undoped_seebeck_coefficient_by_axis_microvolt_per_K": {"a": {"600 K": -576, "900 K": -383}, "c": {"600 K": -568, "900 K": -376}}, "undoped_conductivity_over_relaxation_time_1e18_per_ohm_m_s": {"600 K": 0.00054, "900 K": 0.019}, "undoped_conductivity_over_relaxation_time_by_axis_1e18_per_ohm_m_s": {"a": {"600 K": 0.00054, "900 K": 0.019}, "c": {"600 K": 0.00055, "900 K": 0.019}}, "undoped_carriers_of_each_sign_per_cm3": {"600 K": 1900000000000000.0, "900 K": 7.2e+16}, "fermi_level_above_the_conduction_band_bottom_eV": {"300 K": [0.02, 0.16, null, null], "600 K": [-0.03, 0.14, null, null], "900 K": [-0.11, 0.11, null, null]}, "conductivity_mass_in_electron_masses": {"300 K": [0.1, 0.12, null, null], "600 K": [0.11, 0.13, null, null], "900 K": [0.13, 0.14, null, null]}, "seebeck_mass_in_electron_masses": {"300 K": [0.093, 0.1, null, null], "600 K": [0.098, 0.1, null, null], "900 K": [0.1, 0.11, null, null]}, "highest_power_factor_over_relaxation_time_1e10_W_per_m_K2_s": {"300 K": 1.2, "600 K": 3.2, "900 K": 5.8}, "doping_at_that_power_factor_per_cm3": {"300 K": 2e+18, "600 K": 8e+18, "900 K": 2e+19}, "seebeck_coefficient_at_that_power_factor_microvolt_per_K": {"300 K": -137, "600 K": -136, "900 K": -132}, "gap_of_these_bands_eV": 0.9}, "structure": {"cell": {"a": 6.308, "c": 12.609}, "sites": [["Cd", "8d", 0.2721, 0.25, 0.125], ["Te", "4a", 0, 0, 0], ["Se", "4b", 0, 0, 0.5]], "relaxed_in": "r²SCAN+rVV10", "starting_structure": "a calculated one from the Alexandria database"}, "ground_state": {"method": "r²SCAN+rVV10", "program": "dft", "energy_above_hull_meV_per_atom": 7, "magnetic_order": "none"}, "notes_on_the_results": {"notes": ["The bands have a gap of 0.90 eV, against a gap of 1.08 eV without spin–orbit coupling.", "Within 0.3 eV of their bottom, the conduction bands have minima at Γ (one valley).", "The undoped values hang on the gap, and the coefficient above all on the assumption that electrons and holes have the same relaxation time. At 600 and 900 K they hold only for a perfect crystal, since a real one's defects can outnumber so few carriers. At 300 K the gap is too wide for the sums to give them.", "A null Seebeck coefficient at one doping is where the Fermi level would lie over 0.5 eV beyond the gap, which wasn't calculated."]}, "run_times": {"this_property": ["r²SCAN single point, 2 runs (8 atoms): 8 s (36 k-points) and 12 s (147 k-points) on 4 vCPUs (AMD EPYC).", "r²SCAN single point with band energies, 2 runs (8 atoms, 36 k-points): 9 s (bands at 3 k-points) and 13 s (bands at 39 k-points) on 4 vCPUs (AMD EPYC).", "r²SCAN+SOC single point with band energies, 4 runs (8 atoms, 36 k-points): from 16 s (bands at 17 k-points) to 38 s (bands at 70 k-points) on 16 vCPUs, summing to 1.7 min.", "BoltzTraP2, band interpolation and Boltzmann transport (8 atoms, 10 bands, 126 irreducible k-points): 7 s on 4 vCPUs (Intel Xeon).", "BoltzTraP2, band interpolation and search for valleys (8 atoms, 10 bands, 126 irreducible k-points): 8 s on 4 vCPUs (Intel Xeon).", "Together these used 30 vCPU-minutes."]}}